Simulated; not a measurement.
{"formula": "Rb3Ti3O(PO4)3(P2O7)", "space_group": "Pca2_1", "property": "relaxed structure and ground state", "method": {"name": "MS2", "program": "VASP 6.6.1", "in_general": "The crystal is relaxed with density functional theory in VASP, a plane-wave PAW code, using MS2, a meta-GGA functional, with spin. DFT starts from a learned potential's guess (PET-MAD or PET-OMat) where that lies near the starting structure, and from the starting structure too where the guess goes far. A few collinear magnetic orders are tried wherever a moment survives, and the relaxation keeps the starting symmetry unless such an order lowers it. All this is at 0 K, for perfectly ordered crystals, without zero-point energy, spin–orbit coupling, a Hubbard U or long-range dispersion forces. VASP gives the energies, forces and stresses, and our own optimiser moves the atoms and the cell, with the stress corrected for the finite cutoff. In our tests, runs on one structure settled in states up to 0.17 eV per atom apart, and volumes were up to 8% too small."}, "structure": {"cell": {"a": 18.355, "b": 6.314, "c": 14.838}, "sites": [["Rb", "4a", 0.1484, 0.1351, 0], ["Rb", "4a", 0.1529, 0.1316, 0.5531], ["Rb", "4a", 0.1764, 0.1544, 0.2782], ["Ti", "4a", 0.0445, 0.7449, 0.1524], ["Ti", "4a", 0.0515, 0.7453, 0.3897], ["Ti", "4a", 0.1474, 0.7509, 0.781], ["P", "4a", 0.0026, 0.246, 0.4203], ["P", "4a", 0.0101, 0.755, 0.6233], ["P", "4a", 0.1021, 0.253, 0.7773], ["P", "4a", 0.2225, 0.6418, 0.128], ["P", "4a", 0.2269, 0.6446, 0.4375], ["O", "4a", 0.0166, 0.7619, 0.0197], ["O", "4a", 0.0287, 0.7623, 0.5234], ["O", "4a", 0.0356, 0.4417, 0.1454], ["O", "4a", 0.0397, 0.0578, 0.1487], ["O", "4a", 0.0487, 0.442, 0.3986], ["O", "4a", 0.0514, 0.0576, 0.3948], ["O", "4a", 0.0537, 0.2507, 0.8613], ["O", "4a", 0.0593, 0.2496, 0.6892], ["O", "4a", 0.0668, 0.7579, 0.8625], ["O", "4a", 0.0704, 0.7469, 0.2695], ["O", "4a", 0.0816, 0.7608, 0.6779], ["O", "4a", 0.1479, 0.749, 0.1167], ["O", "4a", 0.1507, 0.4506, 0.7795], ["O", "4a", 0.1545, 0.0632, 0.7803], ["O", "4a", 0.1559, 0.757, 0.4122], ["O", "4a", 0.2109, 0.759, 0.8884], ["O", "4a", 0.2214, 0.4066, 0.1308], ["O", "4a", 0.2273, 0.4098, 0.432], ["O", "4a", 0.2336, 0.726, 0.5407], ["O", "4a", 0.2358, 0.7546, 0.7039]], "relaxed_in": "MS2", "starting_structure": "a measured one from the Crystallography Open Database", "before_relaxation": {"space_group": "Pca2_1", "cell": {"a": 18.281, "b": 6.293, "c": 14.773}, "sites": [["Rb", "4a", 0.1493, 0.1345, 0], ["Rb", "4a", 0.1544, 0.1315, 0.5541], ["Rb", "4a", 0.1751, 0.1556, 0.2783], ["Ti", "4a", 0.0444, 0.7429, 0.1531], ["Ti", "4a", 0.051, 0.7427, 0.3904], ["Ti", "4a", 0.1474, 0.7527, 0.7808], ["P", "4a", 0.0018, 0.246, 0.4208], ["P", "4a", 0.0098, 0.7555, 0.6241], ["P", "4a", 0.1029, 0.2556, 0.7772], ["P", "4a", 0.2228, 0.645, 0.1281], ["P", "4a", 0.2265, 0.6449, 0.4366], ["O", "4a", 0.0163, 0.7577, 0.0199], ["O", "4a", 0.0284, 0.7577, 0.5237], ["O", "4a", 0.0357, 0.4382, 0.1477], ["O", "4a", 0.0393, 0.0532, 0.1478], ["O", "4a", 0.0494, 0.4421, 0.396], ["O", "4a", 0.0506, 0.0568, 0.396], ["O", "4a", 0.054, 0.2557, 0.8624], ["O", "4a", 0.0594, 0.2524, 0.6902], ["O", "4a", 0.0672, 0.7606, 0.862], ["O", "4a", 0.071, 0.748, 0.269], ["O", "4a", 0.0819, 0.7624, 0.6776], ["O", "4a", 0.1481, 0.7482, 0.1167], ["O", "4a", 0.1518, 0.4552, 0.78], ["O", "4a", 0.1548, 0.0643, 0.7798], ["O", "4a", 0.1546, 0.7575, 0.4126], ["O", "4a", 0.2128, 0.7625, 0.887], ["O", "4a", 0.2221, 0.4075, 0.1323], ["O", "4a", 0.2277, 0.4116, 0.4312], ["O", "4a", 0.2347, 0.7253, 0.5399], ["O", "4a", 0.2357, 0.7586, 0.7039]]}}, "values": {"volume_Å3_per_atom": 13.87, "density_g_per_cm3": 3.38, "formation_energy_eV_per_atom": -2.625, "band_gap_eV": 3.02, "least_direct_gap_eV": 3.07, "magnetic_order": "none"}, "measured": ["The calculation began from the structure of COD 2010096 (Duhlev, Acta Crystallographica Section C, 1994, doi:10.1107/S010827019400079X)."], "notes_on_the_results": {"notes": ["Relaxed Rb₃Ti₃O(PO₄)₃(P₂O₇): space group Pca2_1, 124 atoms in the primitive cell, 13.87 Å³ per atom, 3.38 g/cm³", "Neighbours: Rb1 has 12 O at 2.79 to 3.56 Å [1 more O at 3.83 Å]. Rb2 has 10 O at 2.75 to 3.40 Å [2 more O at 3.57 to 3.61 Å]. Rb3 has 12 O at 2.83 to 3.68 Å [1 more O at 3.72 Å]. Ti1, Ti2 and Ti3 have 6 O at 1.80 to 2.04 Å [TiO₆ octahedron, uneven bonds, angles 85 to 95°]. P1, P2, P3, P4 and P5 have 4 O at 1.48 to 1.62 Å. O1, O2, O4 and O15 have 1 P at 1.52 to 1.54 Å, 1 Ti at 1.95 to 2.04 Å (P–O–Ti 143 to 175°) and 2 Rb at 3.01 to 3.39 Å. O3, O9 and O13 have 1 P at 1.53 Å and 1 Ti at 1.90 to 1.92 Å (P–O–Ti 143 to 174°). O5, O11, O16 and O20 have 1 P at 1.53 to 1.54 Å, 1 Ti at 1.92 to 1.99 Å (P–O–Ti 144 to 160°) and 1 Rb at 3.11 to 3.46 Å. O6 has 1 P at 1.54 Å, 1 Ti at 1.97 Å (P–O–Ti 142°) and 2 Rb at 2.94 and 3.03 Å. O7, O8 and O12 have 1 P at 1.53 to 1.54 Å, 1 Ti at 1.97 to 1.98 Å (P–O–Ti 137 to 145°) and 1 Rb at 2.75 to 2.99 Å. O10 has 2 Ti at 1.80 and 1.82 Å (154° apart) and 1 Rb at 3.23 Å. O14 has 1 P at 1.54 Å, 1 Ti at 1.98 Å (P–O–Ti 137°) and 3 Rb (1 at 3.16, 1 at 3.29 and 1 at 3.40 Å). O17 and O18 have 1 P at 1.48 to 1.49 Å and 3 Rb at 2.83 to 3.11 Å. O19 has 2 P at 1.62 Å (134° apart) and 2 Rb at 2.97 and 3.42 Å. The shortest Rb–P distance is 3.47 Å, Ti–Ti 3.52 Å, Rb–Rb 3.73 Å and Rb–Ti 3.83 Å.", "Formation energy: −2.625 eV per atom, from bcc Rb (space group Im-3m), hcp Ti (space group P6_3/mmc), black P (space group Cmce; measured enthalpies usually start from red P or else from white P, which lies higher) and O₂ molecules.", "Magnetism: no moments survive from a start with parallel spins.", "Band gap (MS2): 3.02 eV, indirect, from Γ to a point near k = (0, 0.33, 0). The least direct gap is 3.07 eV, at Γ. Here k is in the reciprocal axes of the conventional cell."]}, "run_times": {"this_calculation": ["The learned potential PET-MAD, first guess at the structure, which DFT may not use (124 atoms): 45 s on 4 vCPUs (AMD EPYC).", "VASP, MS2 single point, 2 runs (124 atoms): 70 min (4 k-points, spin-polarised, light settings) and 2.3 h (12 k-points) on 16 vCPUs (AMD EPYC).", "The learned potential PET-OMat, finite-difference Hessian to precondition DFT's relaxation (124 atoms): 53 s on 4 vCPUs (AMD EPYC).", "VASP, MS2 relaxation (124 atoms, 4 k-points, 7 steps): 2.4 h on 32 vCPUs (AMD EPYC).", "VASP, MS2 single point with band energies, unfinished (124 atoms, 6 k-points): 6.0 h on 16 vCPUs (AMD EPYC).", "VASP, MS2 single point with band energies (124 atoms, 12 k-points, bands at 36 k-points): 4.5 h on 32 vCPUs (Intel Xeon).", "Together these used 373 vCPU-hours."]}}